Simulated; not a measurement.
{"formula": "K2Fe(SO4)2·2H2O", "space_group": "P-1", "property": "band gap and magnetic moments under pressure", "method": {"name": "r²SCAN+U (U = 2.5 eV on Fe), from cells of slightly less and more volume with the shape and atoms relaxed, at 0 K", "program": "dft", "known_error": "In our tests of r²SCAN on nine mostly stiff crystals without moments, the gap's dE/d ln V was on average 1.0 eV from the measured one and its dE/dP 7 meV per GPa, though a soft crystal's error per GPa can be many times that, and those tests say nothing of a magnet's slopes."}, "notes": ["The remaining notes are on the crystal's structure and ground state.", "In our tests on oxides, the gap in r²SCAN with a U missed measured ones by 0.5 eV on average, and was about as often too wide as too narrow.", "r²SCAN+U can choose the wrong magnetic order, or give one to a crystal that really has none."], "caution": "Some of these results are doubtful; see the notes after them.", "values": {"gap_slope_with_pressure_meV_per_GPa": -5.0, "gap_slope_with_log_volume_eV": 0.16, "least_direct_gap_slope_with_log_volume_eV": 0.13, "log_moment_slope_with_log_volume": 0.01, "hydrostatic_bulk_modulus_GPa": 32.5}, "structure": {"cell": {"a": 5.384, "b": 6.466, "c": 7.277, "alpha": 110.37, "beta": 95.7, "gamma": 105.89}, "sites": [["K", "2i", 0.2841, 0.6777, 0.2618], ["Fe", "1a", 0, 0, 0], ["H", "2i", 0.1334, 0.9649, 0.6725], ["H", "2i", 0.1646, 0.1611, 0.3969], ["S", "2i", 0.3618, 0.6923, 0.7772], ["O", "2i", 0.0355, 0.0152, 0.3011], ["O", "2i", 0.1576, 0.7265, 0.9011], ["O", "2i", 0.2696, 0.4487, 0.6324], ["O", "2i", 0.4015, 0.857, 0.6749], ["O", "2i", 0.3877, 0.261, 0.0847]], "relaxed_in": "r²SCAN+U (U = 2.5 eV on Fe)", "starting_structure": "a calculated one from the Materials Project"}, "ground_state": {"method": "r²SCAN+U", "program": "dft", "energy_above_hull_meV_per_atom": 0, "band_gap_eV": 3.65, "magnetic_order": "antiferromagnetic"}, "notes_on_the_results": {"notes": ["With 2% less and more volume (steps of 0.02 in ln V), and the shape and atoms relaxed, in the same magnetic order, the pressure changes by +0.69 and −0.61 GPa, which is a bulk modulus of 32.5 GPa. Each 1% of volume changes a by 0.09%, b by 0.46% and c by 0.53%, and the angles too.", "The r²SCAN+U gap changes by −4 meV when squeezed and by +3 meV when stretched, so dE/d ln V is 0.16 eV and dE/dP is −5.0 meV per GPa.", "The least direct gap changes by −3 meV when squeezed and by +2 meV when stretched, so its dE/d ln V is 0.13 eV and its dE/dP is −4.0 meV per GPa.", "The integral of the spin density's size, which is 0.21 μB per atom, changes by −0.02% when squeezed and by +0.02% when stretched, so d ln m/d ln V is 0.01.", "A slope of under 1 eV in the volume is within the method's error, so even its sign is unsure."]}, "run_times": {"this_property": ["r²SCAN+U relaxation in a fixed cell, 11 runs (38 atoms, 96 k-points, spin-polarised): from 89 s (2 steps) to 3.7 min (7 steps) on 16 vCPUs (AMD EPYC), summing to 31 min.", "r²SCAN+U single point with band energies, 3 runs (38 atoms, 96 k-points, bands at 53 k-points, spin-polarised): 61 to 69 s each on 16 vCPUs (AMD EPYC), summing to 3.3 min.", "Together these used 9.1 vCPU-hours."]}}